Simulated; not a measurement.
{"formula": "Ba2AuSn", "space_group": "P4/mmm", "property": "Mössbauer parameters", "of": {"nucleus": "197Au"}, "method": {"name": "r²SCAN", "program": "dft", "known_error": "Those of linear gold(I) were 11 to 38% too small, and those of square-planar gold(III) up to 1.9 mm/s off, most of all where the measured one is near zero."}, "notes": ["Spin–orbit coupling is left out, which can move the gradients at and beside Au and Sn. In our tests it moved some heavy elements' by next to nothing, and Bi's in Bi₂Se₃ by over half.", "The line was fitted to shifts from −1.47 to +2.45 mm/s, so one outside that range may be further off."], "values": {"sites": {"Au": {"isomer_shift_mm_per_s": null, "quadrupole_splitting_mm_per_s": 0.22, "Vzz_1e21_V_per_m2": 2.12, "asymmetry": 0, "Vzz_axis": "along c"}}}, "structure": {"cell": {"a": 4.005, "c": 8.66}, "sites": [["Ba", "2g", 0, 0, 0.2368], ["Au", "1c", 0.5, 0.5, 0], ["Sn", "1d", 0.5, 0.5, 0.5]], "relaxed_in": "r²SCAN", "starting_structure": "a calculated one from the Alexandria database"}, "ground_state": {"method": "r²SCAN", "program": "dft", "energy_above_hull_meV_per_atom": 82, "magnetic_order": "none"}, "notes_on_the_results": {"notes": ["The parameters are for atoms at rest. Velocities are for the γ ray of 77.3 keV. The splitting has the sign of eQVzz, for the ground level's tabulated quadrupole moment Q of +547 mb (Stone, IAEA, INDC(NDS)-0833, 2021).", "At Au the isomer shift comes out as +7.49 mm/s.", "By Löwdin's projections in the DFT code, Au's d orbitals hold 9.75 electrons, and dxy + dx²−y² − (dxz + dyz)/2 − dz² is −0.01, with z along the axis of Vzz. These counts move charge from anions to cations, so they compare only between sites with like neighbours, and to about 0.03 electron. A positive imbalance makes Vzz more positive, but uneven p orbitals, which aren't counted, often outweigh it.", "The isomer shift is against a source in Pt, from the density at the nucleus by a straight line that is fitted to the measured shifts of 12 sites. It misses those by nearly a fifth of their range, so the shift isn't given as a value."]}, "run_times": {"this_property": ["r²SCAN single point with electric field gradients (4 atoms, 7,056 k-points): 50 s on 4 vCPUs (Intel Xeon).", "r²SCAN single point with electric field gradients on a coarser k-mesh as a check (4 atoms, 2,800 k-points): 22 s on 4 vCPUs (Intel Xeon).", "r²SCAN single point (4 atoms, 1,568 k-points): 24 s on 4 vCPUs (AMD EPYC).", "Together these used 6.4 vCPU-minutes."]}}